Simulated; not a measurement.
{"formula": "K2UOs3O12", "space_group": "C2", "property": "orbital make-up of the electronic states", "method": {"name": "r²SCAN, with Löwdin's projections of the states", "program": "our DFT code", "known_error": "In our tests on 61 crystals, our DFT code and VASP agreed within 0.05 eV on a centre and 1 point on a share nine times in ten, but another choice of orbitals often changes a share by 10 to 60% of itself, and typically moves a centre by 0.1 eV, or by 0.3 for an early metal's d and 0.7 for a metal's p."}, "notes": ["Our DFT code projects the states on free atoms' orbitals, made orthogonal by Löwdin's method, and our own script averages over energy, so counts and shares are approximate.", "A shell's centre is the mean energy of the middle 80% of its filled states, over all its element's atoms, and its marks are the means around their 10% and 90% points. Its count includes its share of the bonds, so a formally empty shell has one too.", "What a shell has below the lowest energy that is counted, as in the 2s bands of N, O and F, is left out, so its count can be short.", "Energies are from the Fermi level, and states are counted down to −12 eV, or −17 for K 3p. A shell may have gaps between its marks, so its centre is a mean and needn't be a level. Weight in a distant band can pull a mark far out, and the centre too.", "In reality the 5f states of U are much changed by spin–orbit coupling and by correlation, which are left out, so their figures are only a rough guide.", "Densities of states are of both spins, and are converged to about 5%, except beside narrow peaks and in dips. Those at the Fermi level are averaged over about 0.1 eV, so beside a steep edge they take in its tail.", "The empty d shell of K isn't projected on, though those of Ca, Sr and Ba are. So the other atoms' figures take in part of that weight, and can read up to about a fifth higher than they would beside one of those three.", "The rest of the states lies in shells that aren't named, such as most elements' outer s, or in no orbital, as between the atoms. Most metals' empty p shells aren't projected on, so their neighbours' counts and shares take in part of that weight.", "The d shell of U is wide enough to take in part of the neighbours' states, so its weight in the filled states and at the Fermi level can be too high.", "These states are calculated without spin–orbit coupling, which would split Os 5d.", "The remaining notes are on the crystal's structure and ground state.", "Without a U, r²SCAN can turn an insulating oxide or halide with moments into a metal.", "The magnetic orders were compared without spin–orbit coupling, which is strong on Os, and can change which is lowest.", "r²SCAN can give a metal moments that are too large, or that the real one lacks, and can choose the wrong order."], "structure": {"cell": {"a": 12.41, "b": 7.213, "c": 7.464, "beta": 123.92}, "sites": [["K", "4c", 0.1233, 0, 0.8576], ["U", "2a", 0, 0.4286, 0], ["Os", "2b", 0, 0.4225, 0.5], ["Os", "4c", 0.2497, 0.1736, 0.4998], ["O", "4c", 0.0766, 0.4159, 0.8106], ["O", "4c", 0.114, 0.2223, 0.5407], ["O", "4c", 0.1177, 0.6026, 0.5333], ["O", "4c", 0.1292, 0.2176, 0.1897], ["O", "4c", 0.1347, 0.6298, 0.1886], ["O", "4c", 0.195, 0.9216, 0.4616]], "relaxed_in": "r²SCAN", "starting_structure": "a calculated one from the Alexandria database"}, "values": {"filled_shells": {"K 3p": {"electrons_per_atom": 6.0, "centre_eV": -13.61, "lower_mark_eV": -13.7, "upper_mark_eV": -13.6}, "U 6d": {"electrons_per_atom": 1.7, "centre_eV": -4.77, "lower_mark_eV": -7.0, "upper_mark_eV": -2.9}, "U 5f": {"electrons_per_atom": 2.5, "centre_eV": -3.03, "lower_mark_eV": -5.3, "upper_mark_eV": -0.7}, "Os 5d": {"electrons_per_atom": 5.2, "centre_eV": -4.82, "lower_mark_eV": -8.1, "upper_mark_eV": -0.4}, "O 2p": {"electrons_per_atom": 4.7, "centre_eV": -4.2, "lower_mark_eV": -7.3, "upper_mark_eV": -1.9}}, "states_at_the_fermi_level_per_eV_per_atom": 0.35, "mean_states_per_eV_per_atom_in_ranges_from_the_fermi_level": {"−1.5 to 0 eV": 0.3, "−0.3 to 0 eV": 0.39, "0 to 0.3 eV": 0.19, "0 to 1.5 eV": 0.4}, "shares_at_the_fermi_level_percent": {"Os 5d": 50, "O 2p": 41, "U 5f": 5, "U 6d": 1, "the rest": 3}, "states_at_the_fermi_level_per_eV_per_atom_of_its_element": {"U 6d": 0.046, "U 5f": 0.34, "Os 5d": 1.07, "O 2p": 0.22}}, "ground_state": {"method": "r²SCAN", "program": "our DFT code", "energy_above_hull_meV_per_atom": 23, "magnetic_order": "antiferromagnetic"}, "notes_on_the_results": {"notes": ["Within 1.5 eV of the Fermi level the density of states, per eV and atom and averaged over about 0.1 eV, is highest (0.99) at +0.90 eV. It stays above half of that from +0.73 to +1.28 eV. Unaveraged, it is under 0.002, as in a gap or a very light band, from about −1.57 to −1.17 eV.", "The remaining notes are on the crystal's structure and ground state.", "The crystal's relaxation began in space group R-3m with 18 atoms in the primitive cell, and didn't keep that symmetry."]}, "run_times": {"this_property": ["Our DFT code, r²SCAN single point with density of states (36 atoms, 100 k-points, 567-point k-mesh for the density of states, spin-polarised): 17 min on 16 vCPUs (Intel Xeon)."]}}